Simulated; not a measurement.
{"material": "amorphous SiO₂/largely crystalline HfO₂ with an oxide layer of 50% Nb and 50% Ta", "family": "dipole layers between amorphous silica and largely crystalline hafnia", "design": {"dopant": "Nb", "codopant": "Ta", "share": 50}, "added_cations_1e14_per_cm2": {"Nb": 3.63, "Ta": 3.63}, "method": "Learned potentials made this structure. NEP89 quenched the two films, and PET-MAD relaxed them, and then, with every mass set to 25 u, melted the middle of the stack at 5000 K, held it at 3200 K for 4.5 ps, cooled it to 1400 K in 9 ps and then to 100 K, and relaxed it. r²SCAN at 500 eV (PAW, Γ point, dipole correction) then relaxed it for up to 12 steps, towards 0.12 eV/Å. Atoms tagged 0 stayed where the potentials put them, and those tagged 2 moved as one body. The undoped stacks' and crystalline oxides' values were calculated beforehand in the DFT code, with the same PAW files. A threshold shift is the vacuum step of a blank, which is the same stack with a layer of HfO₂, less this stack's.", "check_against_measurements": "This method missed its check: for six elements, differences between mean shifts were 0.32 V off, where 0.25 was allowed and predicting no change gives 0.44. That supports a large change's direction, and not its size. The other quantities are unchecked. No measured shift was compared for Nb.", "limits": "There is no silicon channel, gate metal or fixed charge, and the layer was put at the interface by hand. The potentials have no explicit long-range electrostatics. PET-MAD's energies favour large dipoles more than r²SCAN's do, so it probably exaggerates differences between layers. The slab's free faces can set its gap. The melt's height is fixed by an assumed volume for each oxide, which the added thickness mostly repeats.", "note": "This is one small glass. Its step scatters from glass to glass by 0.6 to 1.2 V, depending on the layer, so only the mean of many is a prediction. A state's shares are as the DFT code divides it among the atoms, and another division would give other shares.", "zero_of_the_shifts": "The blank only adds HfO₂ to HfO₂, which should shift nothing, yet its vacuum step lies 0.26 ± 0.05 V from that of the stack with no layer, for an unknown cause. So the zero of these shifts is unsure by about that much, and those from the blank were mostly more negative than the measured ones. This layer's mean shift is negative from the blank and positive from the stack with no layer, so the calculation doesn't show which way it moves a threshold.", "threshold_shift_of_all_cells_V": {"mean": -0.201, "standard_error": 0.067, "cells": 128, "mean_from_the_stack_with_no_layer": 0.063}, "r2SCAN": {"vacuum_step_hafnia_less_silica_eV": -1.494, "slab_gap_eV": 3.106, "highest_filled_state_shares": {"O": 0.94, "Si": 0.0, "Hf": 0.04, "Nb": 0.02, "Ta": 0.0}, "lowest_empty_state_shares": {"O": 0.32, "Si": 0.0, "Hf": 0.05, "Nb": 0.6, "Ta": 0.03}, "threshold_shift_V": -0.077, "largest_force_left_eV_per_angstrom": 0.097, "dopants": {"Nb": {"effective_coordination_number": 5.06, "oxygen_bond_angstrom": 1.931, "share_of_its_oxygens_on_Si": 0.05, "share_of_its_oxygens_on_Hf": 0.58}, "Ta": {"effective_coordination_number": 4.37, "oxygen_bond_angstrom": 1.886, "share_of_its_oxygens_on_Si": 0.06, "share_of_its_oxygens_on_Hf": 0.5}}, "Si_O_Si_bridges": 46, "oxygens_on_one_Si": 4, "O_O_bonds": 0}, "structure_from_the_learned_potentials": {"cell_angstrom": [10.5, 10.5, 30.0], "elements": "O Si Si O O Si Si O O Si O O O O O O Si Si O O O O O Si O O O O O Si O O Si Si Si O O O O O Si O Si O O Si O Si O O O O O O Si Si Si O Si O Si O O O O O Si Si Si O O O O O O O Hf O O Hf Hf O Hf O Hf O O Hf O O O Hf O O Hf O Hf O O Hf O O O O Hf O O O Hf Hf O O O Hf O Hf O Hf O O O Hf O Hf O Hf O O O Hf O O Hf O O Hf O Hf O O O Hf O O Nb O Ta O O Nb O O O O O O Ta O O O Ta Nb O O O O Nb O O Ta O O", "tags": "0111011010010010000011001111000001011000110100110100011000110100110110001221211212112121121222211112112222122112222121112112211212111221221121221111111111111111111111111111", "positions_angstrom": [[3.617, 1.126, 7.464], [10.406, 0.872, 11.738], [7.672, 0.496, 11.95], [7.748, 0.694, 10.3], [2.63, 7.328, 5.638], [6.832, 4.823, 10.951], [2.739, 1.195, 11.479], [6.095, 4.151, 5.875], [5.864, 8.855, 15.968], [1.507, 3.139, 6.261], [9.418, 0.23, 6.092], [2.04, 8.328, 10.079], [2.141, 4.634, 6.022], [0.182, 6.115, 6.084], [6.224, 3.393, 10.32], [10.441, 2.784, 5.928], [6.279, 2.517, 6.065], [1.749, 6.162, 6.414], [7.219, 9.412, 6.943], [8.988, 1.961, 8.015], [2.941, 10.118, 11.781], [5.498, 2.99, 14.038], [2.459, 2.173, 5.364], [8.832, 9.543, 7.044], [6.596, 4.847, 12.52], [4.459, 8.129, 11.227], [8.927, 7.708, 10.776], [2.117, 7.608, 12.507], [9.32, 8.074, 6.648], [2.61, 7.685, 8.733], [4.846, 8.746, 6.405], [6.202, 2.205, 7.664], [6.778, 5.261, 6.865], [9.321, 8.586, 12.073], [9.443, 6.507, 7.02], [10.279, 1.274, 10.172], [6.271, 0.875, 12.658], [1.699, 2.822, 7.856], [9.465, 6.393, 8.651], [7.808, 2.2, 5.613], [0.86, 6.56, 12.573], [6.079, 6.175, 10.457], [3.26, 8.761, 6.181], [0.35, 6.008, 11.1], [5.09, 1.649, 5.348], [9.194, 1.832, 6.39], [2.757, 1.554, 9.903], [2.894, 8.551, 11.447], [9.324, 9.931, 8.543], [8.421, 5.035, 10.62], [3.969, 6.852, 9.047], [2.619, 8.9, 7.659], [6.53, 4.688, 8.365], [10.015, 7.459, 13.101], [4.986, 1.691, 13.304], [3.077, 2.262, 8.492], [6.088, 8.315, 7.311], [6.265, 6.781, 6.82], [9.439, 6.248, 10.266], [1.302, 1.543, 12.197], [3.602, 1.123, 5.834], [3.958, 2.031, 12.097], [8.343, 5.433, 6.521], [1.749, 6.509, 8.021], [7.962, 9.433, 12.405], [1.359, 5.366, 13.552], [5.746, 3.326, 8.742], [9.025, 0.873, 9.246], [5.184, 7.377, 9.975], [5.972, 8.356, 8.944], [3.092, 10.142, 5.331], [4.138, 3.494, 8.592], [6.699, 4.392, 19.053], [0.34, 7.938, 22.646], [0.389, 9.689, 24.6], [9.416, 9.741, 21.236], [1.755, 9.687, 23.125], [3.017, 10.152, 16.843], [4.391, 9.798, 19.922], [7.004, 2.68, 23.144], [0.322, 8.118, 20.542], [5.592, 0.935, 22.655], [7.712, 6.199, 18.946], [6.758, 2.785, 21.041], [9.596, 4.432, 24.236], [7.946, 9.798, 17.643], [8.448, 9.685, 24.666], [0.231, 4.266, 20.551], [7.903, 5.518, 14.894], [8.115, 4.43, 22.857], [5.638, 4.114, 16.302], [7.004, 6.182, 23.144], [3.19, 9.685, 24.66], [8.45, 6.185, 24.666], [1.755, 2.686, 23.123], [6.67, 9.608, 21.093], [5.33, 4.451, 20.508], [1.217, 6.155, 20.859], [2.498, 3.24, 15.205], [7.007, 9.682, 23.139], [1.589, 9.717, 20.965], [5.93, 1.878, 18.71], [5.634, 2.681, 24.616], [5.588, 4.43, 22.657], [1.754, 6.187, 23.125], [2.87, 7.938, 22.841], [9.539, 2.568, 20.822], [8.118, 7.932, 22.852], [9.594, 7.934, 24.235], [8.1, 2.835, 19.373], [6.624, 6.179, 20.932], [5.59, 7.926, 22.657], [8.448, 2.68, 24.669], [9.596, 0.934, 24.234], [5.634, 6.179, 24.616], [2.738, 9.563, 18.74], [0.338, 4.436, 22.644], [5.743, 0.957, 20.522], [1.491, 4.298, 18.955], [4.064, 6.41, 20.45], [0.391, 2.687, 24.601], [2.849, 2.733, 19.241], [10.143, 9.735, 19.035], [4.337, 4.435, 24.238], [5.633, 9.683, 24.607], [2.673, 6.054, 18.89], [9.019, 7.47, 19.999], [2.872, 0.935, 22.839], [8.868, 0.866, 15.556], [4.337, 7.934, 24.238], [10.495, 3.809, 16.047], [4.261, 2.481, 20.629], [0.199, 0.825, 20.413], [2.868, 4.439, 22.842], [0.39, 6.185, 24.602], [5.362, 7.957, 20.549], [0.343, 0.94, 22.644], [4.338, 0.934, 24.236], [1.939, 0.904, 19.043], [1.554, 2.651, 20.938], [8.121, 0.933, 22.849], [6.059, 4.867, 14.402], [3.191, 2.686, 24.652], [3.191, 6.188, 24.657], [7.52, 10.006, 15.954], [6.292, 6.375, 17.346], [9.863, 2.096, 16.604], [3.922, 7.708, 18.05], [9.989, 1.925, 18.455], [8.292, 9.416, 19.656], [3.997, 4.434, 18.976], [4.794, 6.355, 14.894], [0.99, 1.267, 16.057], [3.981, 0.886, 14.372], [8.469, 8.586, 15.083], [10.466, 9.735, 11.865], [1.532, 4.838, 15.443], [9.138, 4.714, 19.435], [6.226, 0.998, 15.843], [7.795, 0.784, 19.756], [9.038, 6.832, 15.56], [2.9, 1.314, 15.882], [9.012, 1.322, 12.476], [0.321, 6.465, 15.552], [7.951, 2.768, 17.194], [8.835, 6.772, 17.363], [6.014, 2.482, 16.945], [3.799, 2.182, 17.295], [6.773, 8.108, 19.145], [5.027, 7.31, 16.518], [2.549, 5.658, 16.796], [1.62, 7.88, 18.963]]}, "structure_after_r2SCAN": {"cell_angstrom": [10.5, 10.5, 30.0], "elements": "O Si Si O O Si Si O O Si O O O O O O Si Si O O O O O Si O O O O O Si O O Si Si Si O O O O O Si O Si O O Si O Si O O O O O O Si Si Si O Si O Si O O O O O Si Si Si O O O O O O O Hf O O Hf Hf O Hf O Hf O O Hf O O O Hf O O Hf O Hf O O Hf O O O O Hf O O O Hf Hf O O O Hf O Hf O Hf O O O Hf O Hf O Hf O O O Hf O O Hf O O Hf O Hf O O O Hf O O Nb O Ta O O Nb O O O O O O Ta O O O Ta Nb O O O O Nb O O Ta O O", "tags": "0111011010010010000011001111000001011000110100110100011000110100110110001221211212112121121222211112112222122112222121112112211212111221221121221111111111111111111111111111", "positions_angstrom": [[3.617, 1.126, 7.464], [10.482, 0.877, 11.708], [7.752, 0.54, 11.951], [7.799, 0.724, 10.307], [2.63, 7.328, 5.638], [6.881, 4.82, 10.916], [2.824, 1.222, 11.493], [6.095, 4.151, 5.875], [6.178, 9.047, 15.879], [1.507, 3.139, 6.261], [9.418, 0.23, 6.092], [2.08, 8.36, 10.081], [2.141, 4.634, 6.022], [0.182, 6.115, 6.084], [6.252, 3.391, 10.313], [10.441, 2.784, 5.928], [6.279, 2.517, 6.065], [1.749, 6.162, 6.414], [7.219, 9.412, 6.943], [8.988, 1.961, 8.015], [3.039, 10.144, 11.783], [5.594, 3.095, 14.071], [2.459, 2.173, 5.364], [8.832, 9.543, 7.044], [6.714, 4.86, 12.493], [4.493, 8.111, 11.23], [8.94, 7.708, 10.79], [2.162, 7.645, 12.506], [9.32, 8.074, 6.648], [2.61, 7.685, 8.733], [4.846, 8.746, 6.405], [6.202, 2.205, 7.664], [6.778, 5.261, 6.865], [9.369, 8.603, 12.063], [9.443, 6.507, 7.02], [10.339, 1.27, 10.143], [6.38, 0.972, 12.675], [1.699, 2.822, 7.856], [9.465, 6.393, 8.651], [7.808, 2.2, 5.613], [0.926, 6.575, 12.539], [6.094, 6.16, 10.445], [3.26, 8.761, 6.181], [0.397, 6.044, 11.069], [5.09, 1.649, 5.348], [9.194, 1.832, 6.39], [2.812, 1.565, 9.917], [2.943, 8.581, 11.442], [9.324, 9.931, 8.543], [8.467, 5.03, 10.589], [3.969, 6.852, 9.047], [2.619, 8.9, 7.659], [6.53, 4.688, 8.365], [10.075, 7.466, 13.085], [5.099, 1.796, 13.313], [3.077, 2.262, 8.492], [6.088, 8.315, 7.311], [6.265, 6.781, 6.82], [9.47, 6.258, 10.258], [1.371, 1.542, 12.19], [3.602, 1.123, 5.834], [4.033, 2.075, 12.117], [8.343, 5.433, 6.521], [1.749, 6.509, 8.021], [8.026, 9.472, 12.416], [1.453, 5.352, 13.463], [5.746, 3.326, 8.742], [9.062, 0.878, 9.241], [5.195, 7.363, 9.967], [5.972, 8.356, 8.944], [3.092, 10.142, 5.331], [4.138, 3.494, 8.592], [7.023, 4.563, 19.029], [0.688, 8.095, 22.64], [0.736, 9.846, 24.594], [9.762, 9.916, 21.208], [2.102, 9.844, 23.12], [3.301, 10.289, 16.868], [4.744, 9.924, 19.892], [7.351, 2.838, 23.138], [0.65, 8.263, 20.538], [5.94, 1.092, 22.65], [8.061, 6.358, 18.896], [7.093, 2.949, 21.028], [9.943, 4.589, 24.23], [8.301, 9.953, 17.614], [8.795, 9.842, 24.66], [0.565, 4.422, 20.546], [8.172, 5.654, 14.814], [8.462, 4.588, 22.851], [6.011, 4.279, 16.314], [7.351, 6.339, 23.138], [3.538, 9.842, 24.654], [8.797, 6.342, 24.66], [2.102, 2.844, 23.117], [7.033, 9.756, 21.087], [5.672, 4.612, 20.49], [1.539, 6.304, 20.87], [2.725, 3.334, 15.168], [7.354, 9.84, 23.134], [1.94, 9.857, 20.948], [6.203, 2.043, 18.721], [5.981, 2.838, 24.61], [5.936, 4.587, 22.652], [2.101, 6.344, 23.12], [3.217, 8.095, 22.836], [9.873, 2.715, 20.82], [8.466, 8.09, 22.846], [9.941, 8.091, 24.23], [8.431, 2.995, 19.372], [6.97, 6.341, 20.923], [5.937, 8.083, 22.651], [8.796, 2.838, 24.663], [9.943, 1.091, 24.229], [5.982, 6.336, 24.61], [3.059, 9.692, 18.764], [0.686, 4.593, 22.638], [6.07, 1.102, 20.517], [1.818, 4.43, 18.955], [4.417, 6.598, 20.367], [0.738, 2.844, 24.595], [3.186, 2.884, 19.248], [10.498, 9.891, 19.015], [4.684, 4.592, 24.232], [5.98, 9.84, 24.601], [2.997, 6.188, 18.816], [9.347, 7.64, 19.967], [3.22, 1.092, 22.834], [9.147, 1.037, 15.502], [4.684, 8.091, 24.232], [10.739, 3.94, 16.044], [4.593, 2.634, 20.64], [0.551, 0.991, 20.404], [3.215, 4.596, 22.836], [0.737, 6.342, 24.596], [5.738, 8.103, 20.56], [0.69, 1.098, 22.638], [4.686, 1.091, 24.23], [2.285, 1.052, 19.05], [1.893, 2.808, 20.94], [8.468, 1.09, 22.843], [6.313, 4.963, 14.392], [3.539, 2.843, 24.646], [3.539, 6.345, 24.651], [7.849, 10.162, 15.923], [6.635, 6.589, 17.292], [10.117, 2.234, 16.623], [4.186, 7.828, 17.915], [10.316, 2.074, 18.471], [8.635, 9.579, 19.616], [4.327, 4.58, 18.968], [5.083, 6.478, 14.86], [1.247, 1.387, 16.093], [4.161, 0.933, 14.384], [8.802, 8.727, 15.093], [10.522, 9.736, 11.827], [1.76, 4.921, 15.381], [9.465, 4.873, 19.446], [6.523, 1.146, 15.855], [8.089, 0.938, 19.724], [9.336, 6.947, 15.489], [3.141, 1.422, 15.907], [9.104, 1.344, 12.46], [0.625, 6.617, 15.446], [8.239, 2.87, 17.212], [9.193, 6.836, 17.307], [6.261, 2.617, 16.951], [4.093, 2.346, 17.267], [7.113, 8.269, 19.119], [5.359, 7.494, 16.44], [2.76, 5.72, 16.763], [1.946, 8.008, 18.967]]}, "run_times": ["melt and quench of 2 cells with the learned potential PET-MAD, 64 runs (172 atoms): 2,566 to 5,999 s each on 4 vCPUs (AMD EPYC, Intel Xeon).", "r²SCAN relaxation, 128 runs (172 atoms): 135 to 1,030 s each on 16 vCPUs (AMD EPYC, Intel Xeon).", "HSE06 single point, 4 runs (172 atoms): 442 to 1,088 s each on 16 vCPUs (AMD EPYC, Intel Xeon)."]}